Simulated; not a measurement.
{"formula": "C22H28Cd2Cl2N4O6", "space_group": "P-1", "property": "band gap", "method": {"name": "HSE06, without phonons or spin–orbit coupling, but for the values that name the coupling", "program": "dft"}, "notes": ["Coordinates of k are in the reciprocal axes of the conventional cell."], "structure": {"cell": {"a": 7.177, "b": 9.408, "c": 10.245, "alpha": 98.9, "beta": 98.25, "gamma": 90.66}, "sites": [["N", "2i", 0.0175, 0.1849, 0.3071], ["N", "2i", 0.1966, 0.2566, 0.5023], ["H", "2i", 0.0556, 0.6429, 0.1957], ["H", "2i", 0.0545, 0.9215, 0.3689], ["H", "2i", 0.0687, 0.6116, 0.8697], ["H", "2i", 0.2123, 0.9789, 0.519], ["H", "2i", 0.2531, 0.7214, 0.4109], ["H", "2i", 0.251, 0.2458, 0.5988], ["H", "2i", 0.334, 0.5521, 0.5735], ["H", "2i", 0.3829, 0.8154, 0.6358], ["H", "2i", 0.36, 0.4323, 0.8526], ["H", "2i", 0.4181, 0.2695, 0.2898], ["H", "2i", 0.4404, 0.6263, 0.0482], ["H", "2i", 0.5418, 0.3465, 0.7749], ["H", "2i", 0.4304, 0.0781, 0.259], ["H", "2i", 0.4849, 0.8188, 0.9165], ["Cd", "2i", 0.1459, 0.963, 0.8677], ["C", "2i", 0.0167, 0.4248, 0.2262], ["C", "2i", 0.0627, 0.33, 0.3166], ["C", "2i", 0.0865, 0.5656, 0.2634], ["C", "2i", 0.0816, 0.0022, 0.4586], ["C", "2i", 0.0997, 0.146, 0.4198], ["C", "2i", 0.1758, 0.3768, 0.4406], ["C", "2i", 0.2002, 0.6106, 0.3868], ["C", "2i", 0.247, 0.5173, 0.4781], ["C", "2i", 0.359, 0.2069, 0.8495], ["C", "2i", 0.4635, 0.3481, 0.8586], ["C", "2i", 0.4878, 0.8202, 0.7248], ["O", "2i", 0.2711, 0.1475, 0.7389], ["O", "2i", 0.3552, 0.1512, 0.9545], ["O", "2i", 0.3897, 0.8081, 0.8344], ["Cl", "2i", 0.1417, 0.8746, 0.0927]], "relaxed_in": "r²SCAN+rVV10", "starting_structure": "a measured one from the Crystallography Open Database"}, "values": {"band_gap_eV": 4.64, "gap_type": "direct", "valence_top_at": "zone-boundary point k = (0, 0.5, 0)", "conduction_bottom_at": "zone-boundary point k = (0, 0.5, 0)", "least_direct_gap_eV": 4.64, "band_gap_with_spin_orbit_eV": 4.64}, "ground_state": {"method": "r²SCAN+rVV10", "program": "dft", "energy_above_hull_meV_per_atom": 135, "band_gap_eV": 3.89, "magnetic_order": "none"}, "notes_on_the_results": {"notes": ["The valence bands are as high at a point near k = (0.24, −0.37, 0.47), to within 0.01 eV.", "The conduction bands are as low at the zone-boundary point k = (0, 0.5, −0.5), to within 0.01 eV.", "Spin–orbit coupling doesn't change the gap in r²SCAN on this structure, and so is taken not to change HSE06's.", "The remaining notes are on the crystal's structure and ground state.", "Its volume ends 6% smaller than in the measured structure from which it began. The calculation leaves out thermal and zero-point expansion."], "on_the_method": {"known_error": "In our tests on crystals other than halides to which it gave 4 to 6 eV, HSE06 missed 14 measured band gaps by 0.4 eV on average, nearly always too narrow, and 28 edges of absorption by as much, either way."}}, "run_times": {"this_property": ["HSE06 single point with band energies (64 atoms, 8 k-points, bands at 5 k-points): 51 s on 32 vCPUs (AMD EPYC).", "r²SCAN single point, 2 runs (64 atoms): 13 s (18 k-points) and 24 s (64 k-points) on 16 vCPUs (AMD EPYC).", "r²SCAN single point with band energies, 2 runs (64 atoms, 18 k-points): 26 s (bands at 45 k-points) and 31 s (bands at 79 k-points) on 16 vCPUs (AMD EPYC).", "r²SCAN+SOC single point with band energies (64 atoms, 18 k-points, with a search for the band edges over many further k-points): 45 s on 16 vCPUs (AMD EPYC).", "Together these used 64 vCPU-minutes.", "Of these, the runs added for a study of the band edges with spin–orbit coupling (methods run: r²SCAN, r²SCAN+SOC) used 37 vCPU-minutes.", "A calculation may also rest on runs that weren't added for it."]}}